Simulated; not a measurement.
{"material": "amorphous Sn₇₃Si₂₇ oxide", "family": "amorphous oxide semiconductors", "design": {"base": "Sn", "second": "Si", "second_percent": 27, "third": null, "third_percent": 0, "fourth": null, "fourth_percent": 0}, "nominal_atomic_percent": {"O": 66.67, "Si": 9.0, "Sn": 24.33}, "method": "One cell of this glass, which learned potentials quenched from the melt and DFT then relaxed. One cell's values scatter about the glass's. Springs kept the hot anions from pairing. So fast a quench leaves more disorder than a real glass has, and the composition may really crystallise or unmix. VASP then calculated the cells in r²SCAN+rVV10 at one k-point, without spin. A cell counts as relaxed if no force is over 0.15 eV/Å. A learned potential proposes how the ions follow a strain or a field, and directions in which it slides are pinned. That can leave one cell's modulus a fifth too high. The moduli are Voigt's averages, an upper bound. Neighbours are counted within 1.32 times the cation's usual distance to its three nearest anions, and their means are over the cations. The mean bond length averages each kind of bond's median. The formation energy is from the elements' crystals and molecules, whose runs had their own cutoff and k-meshes, with no correction. The electrons' responses are plain r²SCAN's. The spectrum is of independent electrons on a finer mesh, with the empty bands raised by HSE06's shift. Tauc's line is fitted where α is 30,000 to 200,000 per cm, and no gap is given where it ends well below the cells' lowest transitions. The index is at 633 nm, from ε∞ in a finite field, with that spectrum's dispersion.", "check_against_measurements": {"summary": "Against measurements on dense films and bulk glasses of oxides and oxynitrides, this method's mean error, and its root-mean-square error in a change, were: density 1% low and 5% (45 cases); Young's modulus 18% low and 21% (29 cases); index 1% high and 3% (34 cases); dielectric constant κ 3% low and 37% (76 cases); Tauc gap 13% low and 23% (31 cases, and 1 with no value). Over amorphous materials of all sorts, they were 1% high and 2% for 50 bond lengths, and 1% high and 13% for 53 coordination numbers. No formation energy or thermal conductivity was compared.", "properties": {"density": {"bar": "met", "least_change_taken_as_resolved": "12%"}, "Young's modulus": {"bar": "missed, with an error in a change of 21% (23% among films), against a bar of 11% and 64% for predicting no change", "least_change_taken_as_resolved": "26%"}, "refractive index": {"bar": "missed, with an error in a change of 4.1% among films, against a bar of 3.5% and 19% for predicting no change", "least_change_taken_as_resolved": "7%"}, "dielectric constant κ": {"bar": "missed, with an error in a change of 37% (45% among films), against a bar of 15% and 90% for predicting no change", "least_change_taken_as_resolved": "57%"}, "mean bond length": {"bar": "missed, with an error in a change of 2.7% among films, against a bar of 2% and 22% for predicting no change", "least_change_taken_as_resolved": "4%"}, "mean coordination number": {"bar": "missed, with an error in a change of 13% (15% among films), against a bar of 10% and 69% for predicting no change", "least_change_taken_as_resolved": "17%"}}}, "atoms_in_the_cell": {"O": 66, "Si": 9, "Sn": 24}, "density_g_per_cm3": 5.213, "youngs_modulus_gpa": 91.045, "mean_coordination": 5.242, "mean_bond_length_angstrom": 1.957, "formation_energy_ev_per_atom": -2.009, "bulk_modulus_gpa": 68.863, "shear_modulus_gpa": 35.574, "failures": [], "structure_from_the_learned_potential": {"cubic_cell_side_angstrom": 11.012, "positions_angstrom": {"O": [[1.299, 5.047, 5.327], [3.279, 5.981, 1.66], [7.195, 7.078, 3.418], [7.222, 1.318, 3.363], [4.892, 9.552, 8.104], [0.569, 5.485, 8.578], [2.966, 10.611, 6.593], [3.187, 8.576, 1.731], [7.215, 2.454, 10.796], [10.39, 0.808, 2.453], [0.093, 1.016, 10.864], [5.782, 7.543, 1.263], [2.637, 3.238, 3.525], [2.848, 2.546, 6.443], [1.232, 10.51, 8.928], [8.994, 0.865, 8.502], [5.227, 1.096, 7.253], [8.235, 10.593, 4.749], [9.19, 6.758, 9.778], [2.817, 5.673, 10.018], [8.726, 0.078, 0.453], [2.189, 0.606, 1.521], [5.261, 6.548, 9.857], [2.519, 0.541, 4.377], [10.951, 9.868, 6.362], [10.607, 7.261, 7.155], [8.955, 3.897, 9.244], [6.888, 4.993, 4.983], [7.232, 5.051, 10.944], [9.346, 9.396, 8.484], [2.048, 7.79, 4.968], [6.263, 0.386, 9.453], [10.033, 4.091, 6.813], [0.898, 2.995, 1.494], [10.535, 4.958, 2.722], [9.781, 8.648, 3.499], [4.831, 8.09, 3.768], [9.361, 3.616, 0.782], [3.402, 0.676, 10.106], [5.295, 4.966, 6.972], [0.822, 7.919, 10.018], [9.639, 6.046, 4.964], [5.246, 0.506, 1.101], [0.591, 7.444, 2.061], [5.842, 3.889, 2.235], [2.983, 5.408, 7.242], [1.109, 9.798, 3.41], [1.519, 3.325, 9.651], [7.22, 10.189, 7.381], [7.151, 8.845, 10.327], [0.075, 2.387, 4.34], [2.046, 8.292, 7.559], [7.709, 5.847, 7.462], [8.893, 6.993, 1.27], [3.615, 2.916, 0.682], [5.391, 10.935, 4.724], [10.75, 9.622, 1.142], [4.93, 2.846, 4.806], [0.403, 5.217, 0.199], [7.253, 3.222, 6.85], [3.842, 5.44, 4.071], [9.435, 1.389, 6.059], [6.693, 9.637, 2.809], [3.565, 9.041, 10.358], [8.712, 3.301, 4.007], [4.878, 3.264, 9.267]], "Si": [[6.129, 8.096, 2.823], [1.374, 4.899, 9.833], [10.763, 4.13, 1.357], [8.134, 3.749, 10.707], [6.855, 4.786, 6.575], [10.252, 0.18, 0.903], [5.848, 10.828, 7.934], [6.751, 10.814, 3.929], [0.07, 8.906, 2.599]], "Sn": [[3.904, 4.12, 2.292], [0.239, 8.893, 8.36], [8.922, 2.619, 7.639], [7.274, 6.983, 10.77], [4.062, 1.144, 5.667], [9.095, 6.81, 3.286], [3.672, 10.392, 0.878], [1.472, 1.665, 3.104], [10.589, 7.223, 0.257], [10.485, 4.287, 4.773], [3.924, 7.256, 0.196], [9.055, 10.544, 6.738], [1.679, 9.846, 5.312], [5.282, 1.92, 10.651], [3.134, 7.226, 3.354], [6.664, 3.343, 3.93], [1.448, 6.552, 6.689], [3.059, 9.979, 8.555], [9.576, 5.726, 8.074], [3.316, 4.178, 5.537], [8.06, 10.472, 9.738], [1.901, 1.868, 10.899], [4.405, 5.055, 8.739], [9.234, 1.364, 4.026]]}}, "structure_relaxed_by_dft": {"cubic_cell_side_angstrom": 10.982, "positions_angstrom": {"O": [[1.301, 5.055, 5.31], [3.263, 5.951, 1.636], [7.136, 7.075, 3.434], [7.221, 1.315, 3.345], [4.882, 9.497, 8.036], [0.564, 5.482, 8.55], [2.938, 10.602, 6.582], [3.141, 8.555, 1.713], [7.198, 2.426, 10.771], [10.368, 0.808, 2.452], [0.075, 1.004, 10.826], [5.742, 7.52, 1.258], [2.623, 3.242, 3.504], [2.824, 2.552, 6.416], [1.239, 10.491, 8.937], [8.957, 0.868, 8.496], [5.189, 1.101, 7.255], [8.242, 10.55, 4.718], [9.164, 6.74, 9.764], [2.812, 5.667, 9.984], [8.679, 0.077, 0.497], [2.18, 0.589, 1.501], [5.256, 6.539, 9.813], [2.559, 0.531, 4.332], [10.932, 9.866, 6.354], [10.566, 7.265, 7.139], [8.923, 3.89, 9.223], [6.887, 4.983, 4.929], [7.192, 5.031, 10.925], [9.317, 9.377, 8.489], [2.031, 7.794, 4.966], [6.236, 0.361, 9.421], [10.016, 4.073, 6.8], [0.902, 2.972, 1.478], [10.53, 4.937, 2.728], [9.75, 8.596, 3.503], [4.767, 8.1, 3.75], [9.331, 3.607, 0.791], [3.408, 0.68, 10.053], [5.273, 4.938, 6.911], [0.833, 7.897, 10.027], [9.605, 6.019, 4.981], [5.231, 0.503, 1.118], [0.633, 7.42, 2.076], [5.839, 3.872, 2.208], [2.972, 5.404, 7.233], [1.073, 9.807, 3.408], [1.523, 3.314, 9.61], [7.193, 10.162, 7.298], [7.138, 8.825, 10.31], [0.1, 2.357, 4.353], [2.059, 8.255, 7.591], [7.678, 5.826, 7.435], [8.861, 6.942, 1.292], [3.609, 2.901, 0.667], [5.403, 10.917, 4.738], [10.701, 9.576, 1.143], [4.922, 2.846, 4.775], [0.404, 5.196, 0.199], [7.24, 3.204, 6.79], [3.835, 5.444, 4.052], [9.396, 1.381, 6.055], [6.661, 9.618, 2.788], [3.587, 9.012, 10.313], [8.714, 3.291, 3.981], [4.912, 3.282, 9.237]], "Si": [[6.076, 8.086, 2.816], [1.372, 4.887, 9.8], [10.741, 4.112, 1.358], [8.105, 3.733, 10.687], [6.838, 4.775, 6.522], [10.216, 0.173, 0.914], [5.832, 10.783, 7.891], [6.748, 10.784, 3.916], [0.065, 8.872, 2.604]], "Sn": [[3.901, 4.106, 2.275], [0.244, 8.872, 8.371], [8.893, 2.615, 7.623], [7.248, 6.962, 10.745], [4.055, 1.158, 5.649], [9.027, 6.774, 3.315], [3.668, 10.35, 0.877], [1.482, 1.656, 3.085], [10.56, 7.191, 0.285], [10.475, 4.268, 4.764], [3.892, 7.223, 0.176], [9.036, 10.503, 6.73], [1.677, 9.841, 5.289], [5.265, 1.909, 10.614], [3.085, 7.205, 3.33], [6.662, 3.317, 3.903], [1.443, 6.549, 6.68], [3.064, 9.953, 8.523], [9.543, 5.72, 8.05], [3.319, 4.186, 5.523], [8.035, 10.462, 9.742], [1.889, 1.846, 10.844], [4.406, 5.054, 8.691], [9.225, 1.357, 4.026]]}}, "run_times": ["melt and quench on the learned potential PET-MAD-S 1.6 (with VASP's single points, to correct its pressure), 6 runs (99 to 102 atoms): 3,102 to 4,293 s each on 16 vCPUs (AMD EPYC, Intel Xeon).", "r²SCAN+rVV10 relaxation in VASP, 6 runs (99 to 102 atoms): 402 to 631 s each on 16 vCPUs (AMD EPYC, Intel Xeon).", "r²SCAN response to a field in VASP, 4 runs (99 to 102 atoms): 1,864 to 3,218 s each on 16 vCPUs (AMD EPYC).", "r²SCAN response to a field in VASP (again, by damped steps, as the Born charges had missed their sum rule) (99 atoms): 6,279 s on 16 vCPUs (AMD EPYC).", "r²SCAN+rVV10 force constants in VASP, 4 runs (99 to 102 atoms): 574 to 1,350 s each on 16 vCPUs (AMD EPYC).", "r²SCAN+rVV10 elastic constants in VASP, 6 runs (99 to 102 atoms): 1,181 to 1,705 s each on 16 vCPUs (AMD EPYC, Intel Xeon).", "HSE06 levels in VASP, 4 runs (99 to 102 atoms): 182 to 287 s each on 16 vCPUs (AMD EPYC, Intel Xeon).", "r²SCAN optical spectrum in VASP, 4 runs (99 to 102 atoms): 1,129 to 2,679 s each on 16 vCPUs (AMD EPYC, Intel Xeon)."]}